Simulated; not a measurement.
{"formula": "LuPSe4", "space_group": "P-1", "property": "Bader charges", "method": {"name": "r²SCAN+rVV10, with Bader's analysis of the density", "program": "our DFT code", "known_error": "In our tests on over 100 crystals, our DFT code's and VASP's mean charges of an element differed by 0.01 e in the median, and by about 0.3 e at most, in perchlorates, where our DFT code's match a calculation with all the electrons."}, "notes": ["Sites are numbered by element in the order of the structure's list, and are given only where an element's atoms differ by 0.05 e or more.", "A Bader charge is not an oxidation state: in a salt it's usually smaller, and in an alloy it also counts how the atoms share the space.", "Our own script averages the atoms' charges, and gives any maximum of the density on a bond between two like atoms of a non-metal or metalloid to those atoms.", "The remaining notes are on the crystal's structure and ground state.", "The gap in r²SCAN+rVV10 is typically 20 to 30% too narrow, by our tests."], "structure": {"cell": {"a": 6.616, "b": 6.841, "c": 7.054, "alpha": 85.11, "beta": 88.11, "gamma": 82.18}, "sites": [["Lu", "2i", 0.2062, 0.2003, 0.0643], ["P", "2i", 0.3079, 0.7656, 0.8016], ["Se", "2i", 0.0806, 0.0333, 0.7375], ["Se", "2i", 0.1127, 0.5314, 0.7671], ["Se", "2i", 0.395, 0.7741, 0.1028], ["Se", "2i", 0.422, 0.2584, 0.3814]], "relaxed_in": "r²SCAN+rVV10", "starting_structure": "a calculated one from the Alexandria database"}, "values": {"mean_charges_e": {"Lu": 1.92, "P": 0.51, "Se": -0.61}, "charges_of_unlike_sites_e": {"Se1": -0.64, "Se2": -0.65, "Se3": -0.63, "Se4": -0.5}, "mean_basin_volumes_Å3": {"Lu": 14.8, "P": 14.5, "Se": 32.0}}, "ground_state": {"method": "r²SCAN+rVV10", "program": "our DFT code", "energy_above_hull_meV_per_atom": 0, "magnetic_order": "none"}, "run_times": {"this_property": ["Our DFT code, r²SCAN+rVV10 single point with Bader charges (12 atoms, 140 k-points): 24 s on 16 vCPUs (Intel Xeon)."]}}